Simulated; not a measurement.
{"formula": "HfZrO4", "space_group": "P-1", "property": "point defect", "of": {"defect": "Al on Hf's site"}, "method": {"name": "HSE06 supercell at one k-point, with the atoms relaxed from where r²SCAN left them after a search in PBEsol, and corrected for its size, with r²SCAN's changes of energy in a larger supercell of 144 atoms", "program": "VASP 6.6.1, with our DFT code for the band gap and the permittivities, and pydefect 0.10.1 for the correction", "known_error": "Only two deep acceptors' levels were checked, which were 0.06 and 0.13 eV deeper than measured; it binds localised holes less deeply than our study in r²SCAN, by up to 2 eV in the widest gaps; those tests had no larger supercell and no relaxation in the hybrid."}, "notes": ["Charges from +1 to −1 were calculated, in a supercell of 72 atoms whose images lie 9.5 Å apart. There, at one mean-value k-point, away from Γ, VASP relaxed 28 defect structures with PBEsol, and then, with r²SCAN, the best at each charge that the defect held. A relaxation stops, often at its first step in the second functional, once it is predicted to gain under 4 meV more in the first or 8 meV in the second, and that gain is counted. One that runs out of steps may have up to 50 meV left. The size correction (after Kumagai and Oba) uses a static permittivity of 16 to 21 by axis.", "This Al has no valence electron left to give once the defect's charge is −1, so at +1 the further holes are on the host's atoms, some of which may have formed a new bond. Only the nearest neighbours are listed, so longer bonds may be left out.", "The remaining notes are on the crystal's structure and ground state.", "The gap in r²SCAN is typically 20 to 30% too narrow, by our tests."], "caution": "Some of these results are doubtful; see the notes after them.", "structure": {"cell": {"a": 5.134, "b": 5.204, "c": 5.313, "alpha": 89.89, "beta": 80.57, "gamma": 89.85}, "sites": [["Hf", "2i", 0.223, 0.4588, 0.2084], ["Zr", "2i", 0.2246, 0.0427, 0.7095], ["O", "2i", 0.0505, 0.7553, 0.9783], ["O", "2i", 0.052, 0.7404, 0.4781], ["O", "2i", 0.429, 0.1673, 0.3436], ["O", "2i", 0.4319, 0.3343, 0.8448]], "relaxed_in": "r²SCAN", "starting_structure": "an ordered model of a disordered alloy, made by putting other elements into a structure from the Materials Project or the Crystallography Open Database and relaxing it with the learned potential PET-OMat"}, "values": {"host_band_gap_eV": 5.43, "stable_charges": [1, -1], "transition_levels": [{"charges": "+1/-1", "above_valence_band_eV": 1.21, "below_conduction_band_eV": 4.22}]}, "ground_state": {"method": "r²SCAN", "program": "our DFT code", "energy_above_hull_meV_per_atom": 0, "magnetic_order": "none"}, "notes_on_the_results": {"notes": ["VASP then relaxed the perfect cell and four of the defect's structures in HSE06, on the same lattice. The perfect cell's atoms moved by up to 0.01 Å, which gained 0.03 eV, and the defect's structures were given the same moves beforehand. The valence-band top is the perfect cell's highest level, moved by r²SCAN's step from its k-point to the true top. The gap of 5.43 eV is HSE06's by our DFT code on r²SCAN's structure, plus the 0.05 eV by which relaxing widened it at the cell's k-point. These values leave out spin–orbit coupling, which hardly changes the ground state's gap.", "With r²SCAN, VASP also relaxed the states that are stable or nearly so in a larger supercell, of 144 atoms whose images lie 12.4 Å apart, and corrected them likewise. That changed their energies by +0.07 eV at +1, +0.01 eV at 0 and +0.03 eV at −1. HSE06 wasn't run in that cell, and its energies at those charges are given the same changes.", "As the Fermi level rises through the gap, the defect's charge goes from +1 to −1. (+1/−1) lies 1.21 eV above the valence-band top and 4.22 eV below the conduction-band bottom. It takes more than one electron at once (negative U), and there the charge 0 lies 0.33 eV higher.", "Counting from the valence-band top, the study from r²SCAN's energies, in HSE06's gap of 5.38 eV on r²SCAN's structure, has (+1/0) unsettled at 0.98 eV; (0/−1) at 1.09 eV. That study's energy at a charge of 0 isn't plain r²SCAN's, whose self-interaction tends to spread a carrier. The trapped hole's energy is taken from its orbital, as calculated in the same structure without that carrier.", "At a charge of −1, it has 6 O at 1.86 to 2.15 Å, where Hf had 7 O at 2.05 to 2.26 Å. At a charge of +1, it has 5 O at 1.82 to 1.99 Å, where Hf had 7 O at 2.05 to 2.26 Å, and lies 0.5 Å off the site, and one O atom has moved 1.1 Å off its site.", "The defect's own relaxation in HSE06 gained 0.03 eV at +1, 0.02 eV at 0 and 0.01 eV at −1. With self-interaction taken out, the study in r²SCAN traps a hole 1.09 eV from the valence-band top, at a charge of 0. Methods can differ by half an eV or more on such a carrier, even on one structure.", "The following capture's numbers are only for information, and aren't settled, since one of its two states isn't counted as stable. At a charge of 0 the defect can capture an electron from the conduction-band bottom, which frees 4.55 eV. The atoms then move, by 2.7 amu^½ Å in mass-weighted distance, and give 1.43 eV to phonons, so the emission peaks at 3.12 eV. Of that relaxation, 0.37 eV is the correction for the cell's size, mostly for the ions' polarisation beyond it. The motion and its forces are only those within the cell. By the forces that set off that motion, the phonons' mean energy is 52 meV, and so the Huang–Rhys factor is 27. That makes the band 0.64 eV wide at half its height in the cold, and 0.74 eV at 300 K. The two states' parabolas cross 1.7 eV up, which is the classical barrier to capture without light. Any error in HSE06's gap passes into these energies. This capture is at the level (0/−1), 0.88 eV above the valence-band top and 4.55 eV below the conduction-band bottom. That isn't among the levels above, since the state at a charge of 0 misses being stable by 0.33 eV where it comes nearest. In that state, with one unpaired electron and 78% of the atoms' spin on one O, it has 6 O at 1.85 to 2.07 Å, where Hf had 7 O at 2.05 to 2.26 Å, and lies 0.4 Å off the site.", "HSE06 often makes so wide a gap too narrow, by a few tenths of an eV or, in the widest, by over 2 eV, so levels may lie further from one edge or both than is given, and one just inside the true gap may be missed."]}, "run_times": {"this_property": ["Our DFT code, r²SCAN single point (12 atoms, 72 k-points): 6 s on 4 vCPUs (AMD EPYC).", "Our DFT code, HSE06 single point with band energies (12 atoms, 48 k-points, bands at 5 k-points): 41 s on 16 vCPUs (AMD EPYC).", "Our DFT code, r²SCAN single point with band energies (12 atoms, 160 k-points, bands at 4 k-points): 9 s on 4 vCPUs (AMD EPYC).", "Our DFT code, r²SCAN DFPT Γ-point phonons, permittivity and Born charges with their ground state (12 atoms, 72 k-points, further k-points of its own for the field's response): 25 s on 16 vCPUs (AMD EPYC).", "pydefect, finite-size charge corrections, 43 runs: 2 to 3 s each on 4 vCPUs, summing to 93 s.", "Its runs, timed or not, include those on the perfect crystal, and the semilocal search for the defect's structures."]}}